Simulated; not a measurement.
{"series": "MoH2(Cp)* → MoH(Cp)* + H* (Cp is cyclopentadienyl, C5H5), on the clean faces of conductors", "what_changes": "the face", "about": "These values are gathered from the members' own records, and the series may have further members that aren't given here. A pair of members is compared in the methods that have both. The methods disagree on it if two put it in opposite orders, each by more than any stated margin, and it's otherwise too close to tell if one is within that margin. Signs are counted likewise. A percentage is null where the mean size is within the margin. Agreement between methods doesn't show that they're right.", "quantities": [{"quantity": "the reaction's energy, in eV", "methods_and_checks": ["Plane-wave PAW DFT. rev-vdW-DF2 made the structures and vibrations, from starts that learned potentials proposed, and r²SCAN+rVV10, optB88-vdW and RPBE are single points on those structures. optB88-vdW is close kin to rev-vdW-DF2, so their agreement shows little, and RPBE has no dispersion, so it binds large fragments too weakly. A star marks what is adsorbed. Each fragment is alone in its cell on a clean face, where a film that grows is crowded and rough. Energies are electronic, with no zero-point energy unless they say so. Against 9 binding energies of H, O and small molecules on Ru, Rh and Ir, derived from measurements, the mean absolute error was 0.33 eV (29% of the mean size) in rev-vdW-DF2, 0.49 (43%) in r²SCAN+rVV10, 0.33 (29%) in optB88-vdW and 0.29 (25%) in RPBE. In rev-vdW-DF2, all of them were too strong. RPBE's error is mostly that of NH₃ and two alkanes, which it binds too weakly or not at all. In rev-vdW-DF2, 7 differences between them of over 0.2 eV (0.61 on average) were 25% off, and 100% had the right sign. So rev-vdW-DF2 missed our pass mark (0.2 eV and 25%, with differences under 50% off and 85% right in sign). Trends between faces are barely tested. No measured case had a halogen, a precursor or a large ligand, or was on Mo or a compound. In all 26 whole reactions that were checked against tabulated enthalpies (of metal halides, carbonyls and RuO₄), all four methods put the way from the gaseous precursor to the film too far uphill, by a mean 1.6 to 1.9 eV a molecule (47% to 57% of the mean size). Their spread doesn't show this error, and how it's shared among the steps is unknown."], "members": [{"member": "Mo(110)", "note": "MoH(Cp)* has a ring that lies on the slab, and holds its Mo by only one carbon, so it's well on the way to splitting.", "rev-vdW-DF2": -0.16, "r²SCAN+rVV10": -0.14, "optB88-vdW": -0.04, "RPBE": 0.46}, {"member": "Mo(111)", "rev-vdW-DF2": -0.12, "r²SCAN+rVV10": -0.14, "optB88-vdW": -0.14, "RPBE": -0.15}, {"member": "Mo(321)", "rev-vdW-DF2": -0.13, "r²SCAN+rVV10": -0.17, "optB88-vdW": -0.17, "RPBE": -0.21}, {"member": "Mo₃Si(110)", "rev-vdW-DF2": -0.06, "r²SCAN+rVV10": -0.11, "optB88-vdW": -0.02, "RPBE": -0.04}, {"member": "Mo₅Si₃(110)", "rev-vdW-DF2": -0.32, "r²SCAN+rVV10": -0.36, "optB88-vdW": -0.34, "RPBE": -0.33}, {"member": "hexagonal MoSi₂(10-11)", "rev-vdW-DF2": -0.19, "r²SCAN+rVV10": -0.27, "optB88-vdW": -0.25, "RPBE": -0.21}, {"member": "tetragonal MoSi₂(110)", "rev-vdW-DF2": -0.13, "r²SCAN+rVV10": -0.1, "optB88-vdW": -0.17, "RPBE": -0.13}, {"member": "tetragonal MoSi₂(112)", "rev-vdW-DF2": -0.96, "r²SCAN+rVV10": -1.1, "optB88-vdW": -1.0, "RPBE": -1.01}, {"member": "β-Mo₂N(001)", "rev-vdW-DF2": 0.13, "r²SCAN+rVV10": 0.2, "optB88-vdW": 0.23, "RPBE": 0.27}], "agreement": {"margin": 0.05, "all methods but RPBE": {"on_each_member's_sign": {"agree": 7, "disagree": 0, "too_close_to_tell": 2}, "on_each_pair's_order": {"agree": 26, "disagree": 0, "too_close_to_tell": 10}}, "all methods": {"on_each_member's_sign": {"agree": 7, "disagree": 1, "too_close_to_tell": 1}, "on_each_pair's_order": {"agree": 24, "disagree": 2, "too_close_to_tell": 10}}, "r²SCAN+rVV10 against rev-vdW-DF2": {"on_each_member's_sign": {"agree": 9, "disagree": 0}, "on_each_pair's_order": {"agree": 26, "disagree": 0, "too_close_to_tell": 10}, "mean_difference": -0.0278, "mean_absolute_difference_as_percent_of_the_mean_size": 22.3, "mean_absolute_difference_in_changes_between_members_as_percent_of_their_mean_size": 25.0}, "optB88-vdW against rev-vdW-DF2": {"on_each_member's_sign": {"agree": 7, "disagree": 0, "too_close_to_tell": 2}, "on_each_pair's_order": {"agree": 28, "disagree": 0, "too_close_to_tell": 8}, "mean_difference": 0.00444, "mean_absolute_difference_as_percent_of_the_mean_size": 21.8, "mean_absolute_difference_in_changes_between_members_as_percent_of_their_mean_size": 24.9}, "RPBE against rev-vdW-DF2": {"on_each_member's_sign": {"agree": 7, "disagree": 1, "too_close_to_tell": 1}, "on_each_pair's_order": {"agree": 26, "disagree": 2, "too_close_to_tell": 8}, "mean_difference": 0.0656, "mean_absolute_difference_as_percent_of_the_mean_size": 44.1, "mean_absolute_difference_in_changes_between_members_as_percent_of_their_mean_size": 65.7}}}, {"quantity": "the barrier, as the rise from the reactants to the highest of them, the top and the products, in eV", "methods_and_checks": ["Plane-wave PAW DFT. rev-vdW-DF2 made the structures and vibrations, from starts that learned potentials proposed, and r²SCAN+rVV10, optB88-vdW and RPBE are single points on those structures. optB88-vdW is close kin to rev-vdW-DF2, so their agreement shows little, and RPBE has no dispersion, so it binds large fragments too weakly. A star marks what is adsorbed. Each fragment is alone in its cell on a clean face, where a film that grows is crowded and rough. Energies are electronic, with no zero-point energy unless they say so. Against 15 barriers of small molecules on Ru, Rh, Ir and NiAl, derived from measurements (three are those of functionals that match molecular beams, one of them RPBE), the mean absolute error was 0.41 eV (46% of the mean size) in rev-vdW-DF2, 0.50 (55%) in r²SCAN+rVV10, 0.35 (39%) in optB88-vdW and 0.16 (18%) in RPBE. On average rev-vdW-DF2 put the 7 from the gas 0.56 eV (77%) too low, the 5 splittings on the surface 0.29 eV (31%) too low and the 3 recombinations 0.28 eV (22%) too high. In rev-vdW-DF2, 29 differences between them of over 0.2 eV (0.87 on average) were 58% off, and 86% had the right sign. So rev-vdW-DF2 missed our pass mark (0.2 eV and 25%, with differences under 50% off and 85% right in sign). RPBE met it. Trends between faces are barely tested. No measured case had a halogen, a precursor or a large ligand, or was on Mo or a silicide. In all 26 whole reactions that were checked against tabulated enthalpies (of metal halides, carbonyls and RuO₄), all four methods put the way from the gaseous precursor to the film too far uphill, by a mean 1.6 to 1.9 eV a molecule (47% to 57% of the mean size). Their spread doesn't show this error, and how it's shared among the steps is unknown."], "members": [{"member": "Mo(110)", "note": "MoH(Cp)* has a ring that lies on the slab, and holds its Mo by only one carbon, so it's well on the way to splitting.", "rev-vdW-DF2": 0.37, "r²SCAN+rVV10": 0.38, "optB88-vdW": 0.36, "RPBE": 0.46}, {"member": "Mo(111)", "rev-vdW-DF2": 0.13, "r²SCAN+rVV10": 0.14, "optB88-vdW": 0.12, "RPBE": 0.14}, {"member": "Mo(321)", "rev-vdW-DF2": 0.26, "r²SCAN+rVV10": 0.28, "optB88-vdW": 0.26, "RPBE": 0.26}, {"member": "Mo₃Si(110)", "rev-vdW-DF2": 0.14, "r²SCAN+rVV10": 0.16, "optB88-vdW": 0.12, "RPBE": 0.14}, {"member": "Mo₅Si₃(110)", "rev-vdW-DF2": 0.03, "r²SCAN+rVV10": 0.03, "optB88-vdW": 0.04, "RPBE": 0.04}, {"member": "hexagonal MoSi₂(10-11)", "rev-vdW-DF2": 0.24, "r²SCAN+rVV10": 0.29, "optB88-vdW": 0.23, "RPBE": 0.26}, {"member": "tetragonal MoSi₂(110)", "rev-vdW-DF2": 0.37, "r²SCAN+rVV10": 0.36, "optB88-vdW": 0.38, "RPBE": 0.36}, {"member": "tetragonal MoSi₂(112)", "rev-vdW-DF2": 0.02, "r²SCAN+rVV10": 0.02, "optB88-vdW": 0.02, "RPBE": 0.02}, {"member": "β-Mo₂N(001)", "rev-vdW-DF2": 0.38, "r²SCAN+rVV10": 0.38, "optB88-vdW": 0.38, "RPBE": 0.46}], "agreement": {"margin": 0.05, "all methods but RPBE": {"on_each_member's_sign": {"agree": 7, "disagree": 0, "too_close_to_tell": 2}, "on_each_pair's_order": {"agree": 30, "disagree": 0, "too_close_to_tell": 6}}, "all methods": {"on_each_member's_sign": {"agree": 7, "disagree": 0, "too_close_to_tell": 2}, "on_each_pair's_order": {"agree": 30, "disagree": 0, "too_close_to_tell": 6}}, "r²SCAN+rVV10 against rev-vdW-DF2": {"on_each_member's_sign": {"agree": 7, "disagree": 0, "too_close_to_tell": 2}, "on_each_pair's_order": {"agree": 30, "disagree": 0, "too_close_to_tell": 6}, "mean_difference": 0.0111, "mean_absolute_difference_as_percent_of_the_mean_size": 6.2, "mean_absolute_difference_in_changes_between_members_as_percent_of_their_mean_size": 11.4}, "optB88-vdW against rev-vdW-DF2": {"on_each_member's_sign": {"agree": 7, "disagree": 0, "too_close_to_tell": 2}, "on_each_pair's_order": {"agree": 30, "disagree": 0, "too_close_to_tell": 6}, "mean_difference": -0.00333, "mean_absolute_difference_as_percent_of_the_mean_size": 3.6, "mean_absolute_difference_in_changes_between_members_as_percent_of_their_mean_size": 6.9}, "RPBE against rev-vdW-DF2": {"on_each_member's_sign": {"agree": 7, "disagree": 0, "too_close_to_tell": 2}, "on_each_pair's_order": {"agree": 30, "disagree": 0, "too_close_to_tell": 6}, "mean_difference": 0.0222, "mean_absolute_difference_as_percent_of_the_mean_size": 11.3, "mean_absolute_difference_in_changes_between_members_as_percent_of_their_mean_size": 22.5}}}]}